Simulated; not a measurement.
{"formula": "AgCN", "space_group": "R3m", "property": "electric field gradients and quadrupole couplings", "method": {"name": "r²SCAN+rVV10", "program": "dft", "known_error": "In our tests on 74 crystals, 83 quadrupole couplings of various elements lay typically 10% from the measured ones, and within 25% four times in five, though small ones can be far off."}, "notes": ["The gradients are for atoms at rest. Vzz is the tensor's principal value of largest size. A coupling is the size of eQVzz/h, for the isotope's tabulated quadrupole moment Q (Stone, IAEA, INDC(NDS)-0833, 2021).", "The remaining notes are on the crystal's structure and ground state.", "The gap in r²SCAN+rVV10 is typically 20 to 30% too narrow, by our tests."], "structure": {"cell": {"a": 5.757, "c": 5.248}, "sites": [["Ag", "3a", 0, 0, 0], ["C", "3a", 0, 0, 0.3851], ["N", "3a", 0, 0, 0.6063]], "relaxed_in": "r²SCAN+rVV10", "starting_structure": "a calculated one from the Materials Project"}, "values": {"sites": {"Ag": {"Vzz_1e21_V_per_m2": -28.4, "asymmetry": 0.0}, "C": {"Vzz_1e21_V_per_m2": -6.13, "asymmetry": 0.0}, "N": {"Vzz_1e21_V_per_m2": -5.38, "asymmetry": 0.0, "Vzz_axis": "along c (towards a neighbouring C)", "isotope": "14N", "quadrupole_coupling_size_MHz": 2.66, "highest_NQR_line_MHz": 1.99}}}, "ground_state": {"method": "r²SCAN+rVV10", "program": "dft", "energy_above_hull_meV_per_atom": 507, "magnetic_order": "none"}, "notes_on_the_results": {"notes": ["By Löwdin's projections, N's p orbital along the axis of Vzz holds 1.47 electrons, and the two across it 1.22 each on average. These counts move charge from anions to cations, so they compare only between sites with like neighbours, and to about 0.03 electron. In our tests such counts followed large changes of a gradient, but not always those of about 10%."]}, "run_times": {"this_property": ["r²SCAN+rVV10 single point with electric field gradients (3 atoms, 800 k-points): 7 s on 4 vCPUs (AMD EPYC).", "r²SCAN+rVV10 single point (3 atoms, 800 k-points): 7 s on 4 vCPUs (AMD EPYC).", "Together these used 56 vCPU-seconds."]}}